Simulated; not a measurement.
{"formula": "MnNi15Al4", "space_group": "P4/mmm", "property": "Bader charges", "method": {"name": "r²SCAN, with Bader's analysis of the density", "program": "our DFT code", "known_error": "In our tests on over 100 crystals, our DFT code's and VASP's mean charges of an element differed by 0.01 e in the median, and by about 0.3 e at most, in perchlorates, where our DFT code's match a calculation with all the electrons."}, "notes": ["Sites are numbered by element in the order of the structure's list, and are given only where an element's atoms differ by 0.05 e or more.", "A Bader charge is not an oxidation state: in a salt it's usually smaller, and in an alloy it also counts how the atoms share the space.", "Our own script averages the atoms' charges, and gives any maximum of the density on a bond between two like atoms of a non-metal or metalloid to those atoms.", "Electrons between the atoms, as in an electride, count as an atom's unless the density has a maximum there.", "The remaining notes are on the crystal's structure and ground state.", "r²SCAN can give a metal moments that are too large, or that the real one lacks, and can choose the wrong order."], "values": {"mean_charges_e": {"Mn": 0.69, "Ni": -0.59, "Al": 2.05}, "charges_of_unlike_sites_e": {"Ni1": -0.23, "Ni2": -0.69, "Ni3": -0.67, "Ni4": -0.67, "Ni5": -0.46, "Ni6": -0.69}, "mean_basin_volumes_Å3": {"Mn": 10.0, "Ni": 12.7, "Al": 5.0}}, "structure": {"cell": {"a": 3.536, "c": 17.613}, "sites": [["Mn", "1a", 0, 0, 0], ["Ni", "1c", 0.5, 0.5, 0], ["Ni", "2e", 0, 0.5, 0.5], ["Ni", "2h", 0.5, 0.5, 0.2012], ["Ni", "2h", 0.5, 0.5, 0.4003], ["Ni", "4i", 0, 0.5, 0.1011], ["Ni", "4i", 0, 0.5, 0.3004], ["Al", "2g", 0, 0, 0.2008], ["Al", "2g", 0, 0, 0.4002]], "relaxed_in": "r²SCAN", "starting_structure": "a calculated one from the Alexandria database"}, "ground_state": {"method": "r²SCAN", "program": "our DFT code", "energy_above_hull_meV_per_atom": 5, "magnetic_order": "ferromagnetic"}, "run_times": {"this_property": ["Our DFT code, r²SCAN single point with Bader charges (20 atoms, 1,014 k-points, spin-polarised): 88 s on 16 vCPUs (AMD EPYC)."]}}